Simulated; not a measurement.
{"guest": "Mn", "face": "W(110)", "about": "Mn in place of W, from the face inwards. That bears on whether it gathers at the face of a growing film of W, or is buried in it.", "method": "Plane-wave PAW DFT in VASP 6.6.1, with its usual datasets at 450 eV. rev-vdW-DF2 made the structures, from the proposals of the learned potential PET-MAD. RPBE, BEEF-vdW and r²SCAN+rVV10 are single points on those, with all lengths scaled to each one's own lattice. The face is an ideal one, in a small cell with no other defect, and energies are electronic unless they say otherwise. The slab is W48, 11.1 Å thick with its lowest 16 atoms held, in a cell of 0.57 nm² by 24.7 Å. Its k-mesh is 3×3 for structures and 5×5 for energies, which are extrapolated from a Gaussian smearing of 0.2 eV, and have a dipole correction. The guest's runs have spin, starting with a moment on the guest or from another method's orbitals, and rev-vdW-DF2's nonlocal term has its form for spin. Against rev-vdW-DF2's, lengths are +0.8% in RPBE, +0.5% in BEEF-vdW, -0.1% in r²SCAN+rVV10. The guest is counted from a free Mn atom, in the gas, and the atom that it replaces from solid W.", "search": "One W atom was replaced in each of 3 of its planes. At each site, PET-MAD relaxed 32 starts up to 1.5 Å off the site, and DFT the lowest one or two that stayed within 2.4 Å of it and left the other atoms on theirs. Any structure in which whole planes of the film had slid was set aside, even if lower, since these values are for the unfaulted film. The guest may be lower between the atoms, on top of the face, or where a neighbour has filled the site, none of which is sought here, and nor is any barrier.", "known_errors": ["Our check against measurements, mostly quoted ones, had only lone atoms in pure metals, with no halogen and only two on a lattice site. It added the interstitials' zero-point energies. For the deepest H's energy against the enthalpy of solution in the bulk, in 14 cases (H), rev-vdW-DF2 was off by a mean 0.11 eV (24% of their mean size), and by 21% in the changes between them, which met our mark. The first figure is 42% in RPBE, 52% in BEEF-vdW and 23% in r²SCAN+rVV10. For the face's state against the deepest, beside the enthalpy of segregation, in 15 cases (C, S, Si and H), rev-vdW-DF2 was off by a mean 0.29 eV (23% of their mean size), and by 56% in the changes between them, which missed our mark. The first figure is 25% in RPBE, 25% in BEEF-vdW and 30% in r²SCAN+rVV10. Those on a lattice site were off by 0.70 eV (50%) and 0.75 eV (79%), against measurements that we had marked beforehand as weak.", "In random samples, the differences between a case's states and tops moved by a mean 0.01 eV (1% of their mean size) and at most 0.10 eV, in 174 cases, with two more k-points each way in rev-vdW-DF2. Lone atoms' formation energies then moved by a mean 0.01 eV (1% of their mean size) and at most 0.14 eV, in 171 cases. The Bader charges' grid wasn't tested.", "Our DFT code, a second code with its own datasets, differed on the energies between states and tops by a mean 0.02 eV (1% of their mean size) and at most 0.14 eV, in 122 cases, and in r²SCAN+rVV10 by a mean 0.02 eV (1% of their mean size) and at most 0.15 eV, in 122 cases. It didn't repeat the formation energies.", "On lattice sites, a larger slab moved those differences in rev-vdW-DF2 by a mean 0.11 eV (13% of their mean size) and at most 0.53 eV, in 18 cases, and the formation energies by a mean 0.09 eV (5% of their mean size) and at most 0.59 eV, in 20 cases.", "Between the atoms, a larger slab moved those differences in rev-vdW-DF2 by a mean 0.08 eV (4% of their mean size) and at most 0.37 eV, in 9 cases, and the formation energies by a mean 0.05 eV (4% of their mean size) and at most 0.20 eV, in 9 cases.", "With three times the starts, on the same potential, 1 of 119 states and 1 of 15 tops were new or over 0.05 eV lower."], "sites": [{"site_under_the_outermost_atoms_Å": 0.0, "the_guest_lies": "in the site", "formation_energy_eV": {"rev-vdW-DF2": -3.85, "RPBE": -3.25, "BEEF-vdW": -3.38, "r²SCAN+rVV10": -3.55, "range": "0.60 eV, 17% of their mean size", "signs": "agree"}, "energy_over_that_at_4.4_Å_eV": {"rev-vdW-DF2": -0.55, "RPBE": -0.55, "BEEF-vdW": -0.61, "r²SCAN+rVV10": -0.68, "range": "0.13 eV, 22% of their mean size", "signs": "agree"}, "in_rev-vdW-DF2": {"move_off_the_site_Å": 0.07, "height_over_the_clean_face's_outermost_atoms_Å": -0.07, "nearest_neighbours_Å": {"W": [2.64, 2.64, 2.75, 2.75, 2.75, 2.75, 3.05, 3.05, 3.17, 3.17]}, "bader_charge_e": 0.11, "largest_move_of_a_film_atom_Å": 0.02, "change_of_the_cell's_moment_μB": 2.3, "it_and_its_neighbours_Å": "Mn 0.00 0.00 -0.07; W -1.30 0.92 -2.18; W 1.30 -0.92 -2.18; W -2.59 -0.92 -0.02; W 0.00 -2.75 -0.02; W 0.01 2.75 -0.02; W 2.59 0.92 -0.02; W -1.28 -1.82 -2.16; W 1.28 1.82 -2.16; W -2.58 1.83 -0.02; W 2.59 -1.83 -0.02"}}, {"site_under_the_outermost_atoms_Å": 2.2, "the_guest_lies": "in the site", "formation_energy_eV": {"rev-vdW-DF2": -3.38, "RPBE": -2.76, "BEEF-vdW": -2.84, "r²SCAN+rVV10": -2.91, "range": "0.62 eV, 21% of their mean size", "signs": "agree"}, "energy_over_that_at_4.4_Å_eV": {"rev-vdW-DF2": -0.08, "RPBE": -0.06, "BEEF-vdW": -0.07, "r²SCAN+rVV10": -0.03, "range": "0.05 eV, of values near zero", "signs": "too near zero to tell"}, "in_rev-vdW-DF2": {"move_off_the_site_Å": 0.05, "height_over_the_clean_face's_outermost_atoms_Å": -2.22, "nearest_neighbours_Å": {"W": [2.69, 2.69, 2.71, 2.71, 2.73, 2.73, 2.73, 2.73, 3.1, 3.1, 3.13, 3.13, 3.15, 3.15]}, "bader_charge_e": 0.17, "largest_move_of_a_film_atom_Å": 0.06, "change_of_the_cell's_moment_μB": 2.1, "it_and_its_neighbours_Å": "Mn 0.00 0.00 -2.22; W -1.29 0.91 -0.04; W 1.29 -0.92 -0.04; W 1.29 -0.91 -4.42; W -1.29 0.91 -4.42; W 2.57 0.91 -2.18; W 0.00 2.73 -2.18; W 0.00 -2.73 -2.18; W -2.57 -0.91 -2.18; W 1.28 1.81 -0.05; W -1.28 -1.81 -0.05; W 1.29 1.82 -4.42; W -1.29 -1.82 -4.42; W -2.57 1.82 -2.19; W 2.57 -1.82 -2.19"}}, {"site_under_the_outermost_atoms_Å": 4.4, "the_guest_lies": "in the site", "formation_energy_eV": {"rev-vdW-DF2": -3.3, "RPBE": -2.71, "BEEF-vdW": -2.77, "r²SCAN+rVV10": -2.87, "range": "0.59 eV, 20% of their mean size", "signs": "agree"}, "in_rev-vdW-DF2": {"move_off_the_site_Å": 0.03, "height_over_the_clean_face's_outermost_atoms_Å": -4.45, "nearest_neighbours_Å": {"W": [2.71, 2.71, 2.73, 2.73, 2.73, 2.73, 2.74, 2.74, 3.13, 3.13, 3.16, 3.16, 3.16, 3.16]}, "bader_charge_e": 0.16, "largest_move_of_a_film_atom_Å": 0.05, "change_of_the_cell's_moment_μB": 2.2, "it_and_its_neighbours_Å": "Mn 0.00 0.00 -4.45; W 1.29 -0.91 -6.65; W -1.29 0.91 -6.65; W 0.00 2.73 -4.44; W 2.58 0.91 -4.44; W -2.58 -0.91 -4.44; W 0.00 -2.73 -4.44; W -1.29 0.91 -2.21; W 1.29 -0.91 -2.21; W 1.29 1.82 -6.65; W -1.29 -1.82 -6.65; W -2.58 1.82 -4.44; W 2.58 -1.82 -4.44; W 1.29 1.82 -2.21; W -1.29 -1.82 -2.21"}}], "run_times": ["rev-vdW-DF2 single points on a crystal at several volumes in VASP (1 atoms): 403 s on 16 vCPUs (AMD EPYC).", "RPBE single points on a crystal at several volumes in VASP (1 atoms): 21 s on 16 vCPUs (AMD EPYC).", "BEEF-vdW single points on a crystal at several volumes in VASP (1 atoms): 228 s on 16 vCPUs (Intel Xeon).", "r²SCAN+rVV10 single points on a crystal at several volumes in VASP (1 atoms): 94 s on 16 vCPUs (AMD EPYC).", "a search with the learned potential PET-MAD, 4 runs (48 atoms): 25 to 45 s each on 16 vCPUs (AMD EPYC, Intel Xeon).", "rev-vdW-DF2 relaxation of a slab in VASP, with the learned potential PET-MAD choosing the steps, 5 runs (48 atoms): 717 to 3,992 s each on 16 vCPUs (AMD EPYC, Intel Xeon).", "rev-vdW-DF2 single point on a slab in VASP, with Bader's charges by critic2, 4 runs (48 atoms): 610 to 2,450 s each on 16 vCPUs (AMD EPYC, Intel Xeon).", "RPBE, BEEF-vdW and r²SCAN+rVV10 single points on a slab in VASP, 4 runs (48 atoms): 2,260 to 8,120 s each on 16 vCPUs (AMD EPYC).", "rev-vdW-DF2 test for spin in VASP (48 atoms): 1,117 s on 16 vCPUs (AMD EPYC).", "rev-vdW-DF2 relaxation of a molecule, and its single points in four functionals, in VASP, 2 runs (1 to 2 atoms): 132 to 882 s each on 16 vCPUs (AMD EPYC)."]}